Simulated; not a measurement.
{"formula": "Na2Pb3NpSe6", "space_group": "C2/m", "property": "Bader charges", "method": {"name": "r²SCAN+rVV10, with Bader's analysis of the density", "program": "our DFT code", "known_error": "In our tests on over 100 crystals, our DFT code's and VASP's mean charges of an element differed by 0.01 e in the median, and by about 0.3 e at most, in perchlorates, where our DFT code's match a calculation with all the electrons."}, "notes": ["A Bader charge is not an oxidation state: in a salt it's usually smaller, and in an alloy it also counts how the atoms share the space.", "Our own script averages the atoms' charges, and gives any maximum of the density on a bond between two like atoms of a non-metal or metalloid to those atoms.", "The values leave out spin–orbit coupling.", "The remaining notes are on the crystal's structure and ground state.", "A partly filled 5f shell has several states in r²SCAN, and a calculation can end in one that is up to 0.1 eV per atom above the lowest, with another gap and another ranking of the magnetic orders.", "The ground state's moments on neptunium are the spins alone, without the orbital moments that spin–orbit coupling brings. The real moments on neptunium, and their order, may be quite different, or they may vanish.", "r²SCAN puts the filled 5f levels of neptunium too high and the empty ones too low, so the real gap may be much wider than r²SCAN's.", "With spin–orbit coupling a gap in r²SCAN+rVV10 is usually too narrow, so it needn't be nearer the real one than the gap without.", "r²SCAN+rVV10 can choose the wrong magnetic order, or give one to a crystal that really has none."], "caution": "The crystal's structure or ground state is in some doubt; see the notes after the results.", "structure": {"cell": {"a": 7.362, "b": 12.673, "c": 7.426, "beta": 108.82}, "sites": [["Na", "4g", 0, 0.1669, 0], ["Pb", "2c", 0, 0, 0.5], ["Pb", "4h", 0, 0.334, 0.5], ["Np", "2b", 0, 0.5, 0], ["Se", "4i", 0.2657, 0, 0.2449], ["Se", "8j", 0.2353, 0.3431, 0.2305]], "relaxed_in": "r²SCAN+rVV10", "starting_structure": "a calculated one from the Alexandria database"}, "values": {"mean_charges_e": {"Na": 0.85, "Pb": 0.97, "Np": 1.88, "Se": -1.08}, "mean_basin_volumes_Å3": {"Na": 9.6, "Pb": 25.6, "Np": 20.6, "Se": 35.2}}, "ground_state": {"method": "r²SCAN+rVV10", "program": "our DFT code", "energy_above_hull_meV_per_atom": 0, "magnetic_order": "antiferromagnetic"}, "notes_on_the_results": {"notes": ["The remaining notes are on the crystal's structure and ground state.", "The ground state's band edges weren't searched for again with spin–orbit coupling, so its gap with that may be too wide."]}, "run_times": {"this_property": ["Our DFT code, r²SCAN+rVV10 single point with Bader charges (24 atoms, 75 k-points, spin-polarised): 17 min on 16 vCPUs (Intel Xeon)."]}}